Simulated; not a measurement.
{"formula": "Sc4SeS2", "space_group": "R-3m", "property": "dilute substitutional solute", "of": {"solute": "Bi"}, "method": {"name": "r²SCAN supercell, relaxed in a fixed cell and corrected for its strain", "program": "dft", "known_error": "In pure non-magnetic metals, plain r²SCAN missed 22 measured heats of solution by 0.13 eV on average and up to 0.5, 32 changes of volume by 0.6 Å³ and up to 3.8, with transition metals' the worst, and 18 bindings with a vacancy by 0.07 eV and up to 0.2, and all three heats at saturation were 0.3 to 0.7 eV too high; no compound was checked."}, "notes": ["One atom of Bi took the place of one of Se or S or Sc in a supercell of 49 atoms that repeats every 9.7 Å, and the atoms were relaxed in the fixed cell. Each of four unlike sites was calculated.", "An element's sites are numbered in the order in which the structure lists them."], "values": {"replaces": "Se", "heat_of_solution_from_its_element_eV": -1.03, "chemical_potential_of_the_replaced_atom_for_that_heat_from_its_element_eV": -3.82, "heat_of_solution_at_saturation_eV": 0.95, "change_of_volume_Å3_per_solute_atom": 11.8}, "structure": {"cell": {"a": 3.664, "c": 35.756}, "sites": [["Sc", "6c", 0, 0, 0.1302], ["Sc", "6c", 0, 0, 0.2841], ["Se", "3a", 0, 0, 0], ["S", "6c", 0, 0, 0.4223]], "relaxed_in": "r²SCAN", "starting_structure": "a calculated one from the Alexandria database"}, "ground_state": {"method": "r²SCAN", "program": "dft", "energy_above_hull_meV_per_atom": 33, "magnetic_order": "none"}, "notes_on_the_results": {"notes": ["Its heat of solution on Se is −1.03 eV, counted from rhombohedral Bi (space group R-3m), so dissolving it gives off heat. By these energies the host lies above a mixture of other phases, and so can't grow in equilibrium. The conditions that those would set stand in for its growth, with a chemical potential, counted from the element at 0 K, of −3.82 eV for Se. The heat would be −0.45 eV on S, 0.64 eV on Sc1 and 0.95 eV on Sc2. At saturation the heat on Se is 0.95 eV, with chemical potentials, counted from the elements at 0 K, of −1.98 eV for Bi and −3.82 eV for Se, in equilibrium with elemental Sc, solid ScS (structure by analogy), solid Sc₂SeS (structure by analogy) and solid Sc₂Bi (structure by analogy). That heat depends on how stable solid ScS, solid Sc₂SeS and solid Sc₂Bi really are, for which only a predicted structure was used. The higher the heat at saturation, the less dissolves. The host lies 33 meV per atom above its competing phases of other formulas, and is taken as level with them for the chemical potentials, which is a convention: setting them by the host and some of those phases could move a heat by many times that much.", "With the Bi on Se, relaxing moves the nearest atoms: 6 Sc by 0.09 Å outwards. The Bi stays on the site, and as nearest neighbours has 6 Sc at 2.84 Å. By the cell's stress and the host's bulk modulus, each atom of Bi would swell the crystal by 11.8 Å³, or 60% of a mean atom's volume. For the fixed cell's strain, 0.03 eV has been taken off its energy there. This state has no moments, and no run started with one on the solute.", "On S the Bi would change the volume by +19.2 Å³, and has 6 Sc at 2.79 to 2.84 Å. On Sc1 it would change the volume by +13.8 Å³, ends 0.75 Å off the site, and has 3 Sc at 2.93 Å and 3 S at 3.25 Å. On Sc2 it would change the volume by +20.0 Å³, ends 2.00 Å off the site, and has 5 Sc at 2.74 to 3.09 Å and 1 S at 3.12 Å.", "No site between the atoms was calculated. Each cell was relaxed again after the Bi had been pushed 0.3 Å off its place, so that no symmetry could hold it. That gained no more than 0.02 eV. A lower form may still have been missed. Zero-point motion and the entropy of vibrations are left out."]}, "run_times": {"this_property": ["Choice of a supercell: 3 s on 16 vCPUs (Intel Xeon).", "r²SCAN single point (7 atoms, 1,176 k-points): 35 s on 16 vCPUs (AMD EPYC).", "r²SCAN single point, 10 runs: from 33 s (7 atoms, 1,176 k-points) to 10 min (49 atoms, 168 k-points, spin-polarised) on 16 vCPUs (AMD EPYC), summing to 25 min.", "r²SCAN relaxation in a fixed cell, 13 runs (49 atoms, 18 k-points): from 21 s (4 steps) to 3.0 min (23 steps) on 16 vCPUs (AMD EPYC), summing to 15 min.", "Together these used 11 vCPU-hours.", "Its runs, timed or not, include those on the perfect crystal, but not any shared ones behind its elements' energies and its competing phases."]}}